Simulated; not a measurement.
{"fragment": "CHCO", "formula": "C2HO", "face": "Ir(211)", "about": "Part of a network of reactions for the thermal atomic layer deposition of Ir on itself. The slab was cut from the crystal at rev-vdW-DF2's lattice (a = 3.859 Å), and is 8.5 Å thick, with its lowest 50% of atoms held. It has (111) terraces three atoms wide, between (100) steps. In rev-vdW-DF2's tests of this slab with Cl, CO and an adatom, a finer k-mesh than the energies' moved an energy of adsorption by up to 0.008 eV (0.4%), a wider cell (where the site was the same) by 0.009 eV (0.5%), and more held layers by 0.02 eV (1.2%), where the percentages are of those energies' mean size.", "method": "Plane-wave PAW DFT. rev-vdW-DF2 made the structures and vibrations, from starts that learned potentials proposed, and r²SCAN+rVV10, optB88-vdW and RPBE are single points on those structures. optB88-vdW is close kin to rev-vdW-DF2, so their agreement shows little, and RPBE has no dispersion, so it binds large fragments too weakly. A star marks what is adsorbed. Each fragment is alone in its cell on a clean face, where a film that grows is crowded and rough. Energies are electronic, with no zero-point energy unless they say so. The slab is Ir72, with its lowest 36 atoms held, in a cell of 1.09 nm² by 25 Å, with a dipole correction. Its k-mesh is 2×2 shifted for structures and 3×3 shifted for energies, which are extrapolated from a Gaussian smearing of 0.2 eV. Each energy had a search for lower electronic states. rev-vdW-DF2's also tested for a magnet, and the other methods have spin only where it found one. Free molecules and solids were relaxed in rev-vdW-DF2 too, in cells and meshes of their own, and each method has one cutoff for them and the slab. Atoms count as bonded within 1.22 times the sum of their covalent radii plus 0.1 Å, and hollows of different stacking aren't told apart. Wavenumbers are with the slab held still, so by the reduced mass the stretch of a bond to one of its atoms is too low, by up to about half where that atom is much the lighter.", "search": "The learned potential PET-MAD relaxed 112 starts, which were made by docking it at random sites. It then tried 64 changes to the lowest. Another learned potential relaxed 144 more starts. DFT relaxed 5 of the proposed structures.", "known_errors": ["Against 9 binding energies of H, O and small molecules on Ru, Rh and Ir, derived from measurements, the mean absolute error was 0.33 eV (29% of the mean size) in rev-vdW-DF2, 0.49 (43%) in r²SCAN+rVV10, 0.33 (29%) in optB88-vdW and 0.29 (25%) in RPBE. In rev-vdW-DF2, all of them were too strong. RPBE's error is mostly that of NH₃ and two alkanes, which it binds too weakly or not at all. In rev-vdW-DF2, 7 differences between them of over 0.2 eV (0.61 on average) were 25% off, and 100% had the right sign. So rev-vdW-DF2 missed our pass mark (0.2 eV and 25%, with differences under 50% off and 85% right in sign). Trends between faces are barely tested. No measured case had a halogen, a precursor or a large ligand, or was on Mo or a compound.", "A random 75 early fragments were searched again, about three times as hard and from another seed. In rev-vdW-DF2 that found a state over 0.1 eV lower (3% of a mean formation energy) in 6 of them, by at most 0.8 eV. The larger ones among them had had about 50 to 65 starts on PET-MAD, where later ones have 112."], "first_starts_that_became_something_else_on_PET-MAD": {"CH* + CO*": 2, "CCHO*": 1}, "formation_energy_eV": {"reaction": "2 CH4(g) + H2O(g) → CHCO* + 4.5 H2(g)", "rev-vdW-DF2": 1.86, "r²SCAN+rVV10": 1.96, "optB88-vdW": 1.96, "RPBE": 2.96, "range": "1.10 eV, 50% of their mean size (0.10 eV without RPBE)", "signs": "agree"}, "in_rev-vdW-DF2": {"bonded": "C to 2 Ir (×2); O to 1 Ir", "bonds_to_the_slab_Å": {"C1–Ir(s)": [2.07, 2.07], "C3–Ir(s)": [2.2, 2.21], "O4–Ir(s)": [2.1]}, "own_bonds_Å": {"C1–H2": 1.1, "C1–C3": 1.45, "C3–O4": 1.29}, "bader_charge_e": -0.63, "bader_charges_e": {"C1": -0.26, "H2": 0.08, "C3": 0.54, "O4": -1.0}, "work_function_eV": {"clean": 5.53, "with_it": 5.43}, "d_band_centre_of_the_bonded_atoms_when_clean_eV": -2.1, "largest_move_of_a_slab_atom_Å": 0.1, "wavenumbers_cm-1": "159 303 333 342 391 481 664 777 987 1061 1295 2981", "poses_and_their_eV_above_it_on_the_structures_mesh": [["C to 2 Ir (×2); O to 1 Ir", 0.0], ["C to 2 Ir; C to 1 Ir", 0.23], ["C to 2 Ir; C to 1 Ir; O to 1 Ir", 0.31]], "structure_Å": "C1 0.00 0.00 1.13; H2 0.00 0.00 2.23; C3 0.82 1.00 0.47; O4 1.53 1.88 1.11; Ir(s) -1.77 0.00 0.04; Ir(s) 0.35 -1.73 0.04; Ir(s) -0.27 1.82 -1.27; Ir(s) 1.83 0.10 -1.27; Ir(s) 2.24 2.74 -0.68"}, "run_times": ["a search for a fragment's poses with the learned potential PET-MAD (76 atoms): 549 s on 16 vCPUs (Intel Xeon).", "relaxations with a learned potential, and not DFT (76 atoms): 21 s on one shared H100.", "rev-vdW-DF2 relaxation of a slab, 6 runs (72 to 76 atoms): 37 to 239 s each on 16 vCPUs (AMD EPYC, Intel Xeon).", "rev-vdW-DF2 single point on a slab, with a search for lower electronic states, 3 runs (72 to 76 atoms): 23 to 413 s each on 16 vCPUs (AMD EPYC).", "r²SCAN+rVV10 single point on a slab, with a search for lower electronic states, 2 runs (72 to 76 atoms): 120 to 212 s each on 16 vCPUs (AMD EPYC).", "optB88-vdW single point on a slab, with a search for lower electronic states, 2 runs (72 to 76 atoms): 48 to 60 s each on 16 vCPUs (AMD EPYC).", "RPBE single point on a slab, with a search for lower electronic states, 2 runs (72 to 76 atoms): 37 to 46 s each on 16 vCPUs (AMD EPYC).", "rev-vdW-DF2 force constants of an adsorbate by finite differences in the DFT code (76 atoms): 679 s on 16 vCPUs (AMD EPYC)."]}